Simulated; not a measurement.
{"formula": "Zr2SbAs", "space_group": "P6_3/mmc", "property": "Bader charges", "method": {"name": "r²SCAN, with Bader's analysis of the density", "program": "our DFT code", "known_error": "In our tests on over 100 crystals, our DFT code's and VASP's mean charges of an element differed by 0.01 e in the median, and by about 0.3 e at most, in perchlorates, where our DFT code's match a calculation with all the electrons."}, "notes": ["A Bader charge is not an oxidation state: in a salt it's usually smaller, and in an alloy it also counts how the atoms share the space.", "Our own script averages the atoms' charges, and gives any maximum of the density on a bond between two like atoms of a non-metal or metalloid to those atoms.", "Electrons between the atoms, as in an electride, count as an atom's unless the density has a maximum there.", "The values leave out spin–orbit coupling."], "structure": {"cell": {"a": 3.935, "c": 13.368}, "sites": [["Zr", "4f", "1/3", "2/3", 0.6075], ["Sb", "2c", "1/3", "2/3", 0.25], ["As", "2a", 0, 0, 0]], "relaxed_in": "r²SCAN", "starting_structure": "a calculated one from the Alexandria database"}, "values": {"mean_charges_e": {"Zr": 1.55, "Sb": -1.32, "As": -1.78}, "mean_basin_volumes_Å3": {"Zr": 15.3, "Sb": 32.6, "As": 26.4}}, "ground_state": {"method": "r²SCAN", "program": "our DFT code", "energy_above_hull_meV_per_atom": 0, "magnetic_order": "none"}, "run_times": {"this_property": ["Our DFT code, r²SCAN single point with Bader charges (8 atoms, 676 k-points): 23 s on 4 vCPUs (AMD EPYC)."]}}